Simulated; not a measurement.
{"formula": "FeNi7Pd2", "space_group": "P2/m", "property": "relaxed structure and formation energy", "method": {"name": "r²SCAN", "program": "dft", "known_error": "On magnetic metals in our tests, it missed measured formation enthalpies by 0.08 eV per atom and volumes by 2% on average. Its competing phases and elements may have used any of our builds. Put on one zero, their energies agreed within 0.13 meV per atom in nine of ten, but about one magnetic run in fifty ended in another state."}, "notes": ["DFT took every step of the relaxation. No distortion of lower symmetry was looked for, except any that an order of spins or orbitals brings, so the crystal may be unstable against one.", "The hull is built from a list of measured and predicted phases of these elements, in the same method. Most of those were relaxed by a learned potential and then loosely by DFT, which in a few left the potential's cell as it was.", "In our tests the cohesive energies of 22 transition metals missed by 0.4 eV per atom on average, and a compound carries its elements' errors in proportion.", "The states at the Fermi level are averaged over about 0.1 eV.", "A label such as Ni1 counts that element's sites, in the structure's order.", "The formation energy is relative to ferromagnetic bcc Fe, ferromagnetic fcc Ni and fcc Pd (ferromagnetic in r²SCAN, unlike the real metal; the moments lower that metal by about 10 meV per Pd atom).", "Our list of phases has no other structure of this formula, so none was compared.", "r²SCAN puts the magnetic metals Cr, Fe and Co too low in energy beside many of their compounds, so one that has been made can seem unstable, most of all where that element is among its competing phases. In our tests, the formation energies of CoSb, Co₂P, Zr₂Co, HfCo₂, FeGe, FeSi and Cr₃Si lay about 0.1 to 0.2 eV per atom above measured ones, but those of Pt's alloys with Cr or Fe (CrPt₃, FePt, FePt₃ and Fe₃Pt) lay about as far below.", "r²SCAN can give a metal moments that are too large, or that the real one lacks, and can choose the wrong order."], "structure": {"cell": {"a": 6.516, "b": 2.645, "c": 6.783, "beta": 92.82}, "sites": [["Fe", "1a", 0, 0, 0], ["Ni", "1h", 0.5, 0.5, 0.5], ["Ni", "2m", 0.4406, 0, 0.2111], ["Ni", "2n", 0.147, 0.5, 0.2818], ["Ni", "2n", 0.3008, 0.5, 0.944], ["Pd", "2m", 0.1811, 0, 0.6234]], "relaxed_in": "r²SCAN", "before_relaxation": {"source": "a calculated one from the Alexandria database", "space_group": "P2/m", "cell": {"a": 6.613, "b": 2.674, "c": 6.802, "beta": 92.4}, "sites": [["Fe", "1a", 0, 0, 0], ["Ni", "1h", 0.5, 0.5, 0.5], ["Ni", "2m", 0.4411, 0, 0.2095], ["Ni", "2n", 0.1462, 0.5, 0.282], ["Ni", "2n", 0.2995, 0.5, 0.9434], ["Pd", "2m", 0.181, 0, 0.6239]]}}, "values": {"formation_energy_eV_per_atom": 0.031, "energy_above_hull_meV_per_atom": 100, "cohesive_energy_eV_per_atom": 4.51, "band_gap_eV": 0.0, "states_at_fermi_level_per_eV_per_atom": 0.96, "unenhanced_sommerfeld_coefficient_mJ_per_K2_per_mol_of_atoms": 2.26, "density_g_per_cm3": 9.66, "volume_Å3_per_atom": 11.68, "magnetic_order": "ferromagnetic", "kind_of_order_is_decided_in_this_method": true, "net_moment_μB_per_formula_unit": 8.75, "dimensions_of_bonding": 3, "is_polar": false, "nearest_neighbours_Å": {"Ni–Ni": 2.38, "Fe–Ni": 2.41, "Ni–Pd": 2.62}, "neighbours": {"Fe": "8 Ni (4 at 2.41 and 4 at 2.48 Å), 2 Fe at 2.65 Å and 2 Pd at 2.87 Å", "Ni1": "8 Ni (4 at 2.38, 2 at 2.65 and 2 at 2.67 Å) and 4 Pd at 2.63 Å [cuboctahedron]", "Ni2": "10 Ni at 2.38 to 2.65 Å and 1 Pd at 2.66 Å", "Ni3": "6 Ni at 2.39 to 2.67 Å, 2 Fe at 2.48 Å and 4 Pd (2 at 2.62 and 2 at 2.67 Å) [anticuboctahedron]", "Ni4": "8 Ni at 2.39 to 2.67 Å, 2 Fe at 2.41 Å and 2 Pd at 2.63 Å [anticuboctahedron]", "Pd": "9 Ni at 2.62 to 2.67 Å, 3 Pd (2 at 2.65 and 1 at 2.83 Å) and 1 Fe at 2.87 Å"}, "lowest_mixture_of_other_formulas": [{"formula": "FeNi8", "space_group": "I4/mmm", "share_of_atoms": 0.45, "formation_energy_eV_per_atom": -0.06, "structure_is_from": "Alexandria"}, {"formula": "FeNiPd4", "space_group": "Cmmm", "share_of_atoms": 0.3, "formation_energy_eV_per_atom": -0.137, "structure_is_by_analogy": true}, {"formula": "Ni", "share_of_atoms": 0.25}], "energy_above_that_mixture_meV_per_atom": 100, "lower_form_from_a_second_start": {"space_group": "P2/m", "cell": {"a": 6.213, "b": 2.592, "c": 7.483, "beta": 104.61}, "sites": [["Fe", "1a", 0, 0, 0], ["Ni", "1h", 0.5, 0.5, 0.5], ["Ni", "2m", 0.3958, 0, 0.1993], ["Ni", "2n", 0.1075, 0.5, 0.2872], ["Ni", "2n", 0.3045, 0.5, 0.9158], ["Pd", "2m", 0.2033, 0, 0.6089]]}}, "notes_on_the_results": {"notes": ["Started from a learned potential's guess instead, DFT relaxes the crystal into another form, with space group P2/m and 11.66 Å³ per atom, which is 25 meV per atom lower, and which the energy above the hull doesn't count. That form is ferromagnetic, with moments of up to 3.13 μB within atomic spheres.", "Neighbours in that form: Fe has 10 Ni (4 at 2.45, 4 at 2.50 and 2 at 2.53 Å) and 2 Fe at 2.59 Å [cuboctahedron]. Ni1 has 8 Ni (4 at 2.53, 2 at 2.55 and 2 at 2.59 Å) and 4 Pd at 2.55 Å [cuboctahedron]. Ni2 has 10 Ni (4 at 2.43, 2 at 2.53 and 4 at 2.59 Å), 1 Fe at 2.53 Å and 1 Pd at 2.54 Å [cuboctahedron]. Ni3 has 6 Ni at 2.43 to 2.63 Å, 2 Fe at 2.45 Å and 4 Pd (2 at 2.60 and 2 at 2.67 Å) [cuboctahedron]. Ni4 has 8 Ni at 2.43 to 2.63 Å, 2 Fe at 2.50 Å and 2 Pd at 2.57 Å [cuboctahedron]. Pd has 9 Ni at 2.54 to 2.67 Å and 3 Pd (2 at 2.59 and 1 at 2.64 Å) [cuboctahedron]. The shortest Fe–Pd distance is 3.47 Å.", "The other values and the later notes are of the crystal, and not of that form."]}, "run_times": {"relaxation_and_ground_state": ["The learned potential PET-OMat, first guess at the structure, which DFT may not use (10 atoms): 10 s on 4 vCPUs (Intel Xeon).", "r²SCAN single point, 4 runs (10 atoms): from 25 s (360 k-points, light settings) to 43 s (84 k-points, spin-polarised) on 4 vCPUs (Intel Xeon), summing to 2.2 min.", "r²SCAN single point, 25 runs (spin-polarised): from 9 s to 2.1 min (both of those: 10 atoms, 384 k-points, light settings) on 16 vCPUs, summing to 17 min.", "r²SCAN relaxation, 9 runs (spin-polarised): from 16 s (10 atoms, 112 k-points, 5 steps) to 2.5 min (20 atoms, 180 k-points, 8 steps) on 16 vCPUs, summing to 10 min.", "r²SCAN single point, 11 runs (spin-polarised, light settings): from 25 s (20 atoms, 240 k-points) to 3.2 min (40 atoms, 96 k-points) on 16 vCPUs, summing to 13 min.", "r²SCAN single point with band energies, 2 runs (10 atoms, 780 k-points, bands at 243 k-points, spin-polarised): 38 to 77 s each on 16 vCPUs.", "Together these used 11 vCPU-hours."]}}